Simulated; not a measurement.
{"formula": "BaMoO4", "space_group": "I4_1/a", "property": "how the gap and the moments change with volume and pressure", "method": {"name": "a calculation under pressure, starting from the crystal as relaxed in PBE", "program": "our DFT code", "run_in": "PBE", "as_run": ["Our DFT code calculated the response to pressure, in PBE."], "in_general": "The crystal is held at 2% less and more volume, or 1% if its gap is narrow, with its shape and atoms relaxed, in the ground state's own method and magnetic order. The gap is that method's own, and not a hybrid's. No slope counts where the two sides differ widely, as when another band edge or spin state takes over. Our DFT code or VASP gives each cell's forces, stress, moments and levels. Our DFT code relaxes the atoms, and our own scripts do so for VASP, whose stress they correct for its cutoff. They also choose the cells and take differences."}, "notes": ["Our DFT code calculated the response to pressure, in PBE."], "structure": {"origin_choice": 2, "cell": {"a": 5.66, "c": 12.93}, "sites": [["Ba", "4a", 0, 0.25, 0.125], ["Mo", "4b", 0, 0.25, 0.625], ["O", "16f", 0.1182, 0.0165, 0.7017]], "relaxed_in": "PBE", "starting_structure": "a measured one from the Crystallography Open Database"}, "values": {"gap's_slope_with_the_logarithm_of_the_volume_in_eV": -0.07, "gap's_slope_with_pressure_in_meV_per_GPa": 1.3, "least_direct_gap's_slope_with_the_logarithm_of_the_volume_in_eV": -0.07, "growth_of_the_moments_for_1%_more_volume_in_%": null, "bulk_modulus_under_hydrostatic_pressure_in_GPa": 55}, "notes_on_the_results": {"notes": ["Under pressure: with 2% less and more volume (steps of 0.02 in ln V), and the shape and atoms relaxed, the pressure changes by +1.16 and −1.05 GPa, which is a bulk modulus of 55.2 GPa. Each 1% of volume changes a by 0.29% and c by 0.41%.", "The PBE gap changes by +1 meV when squeezed and by −1 meV when stretched, so dE/d ln V is −0.07 eV and dE/dP is 1.3 meV per GPa.", "The gap stays direct, so the least direct gap has the same slope."]}, "run_times": {"this_calculation": ["Our DFT code, PBE relaxation in a fixed cell, 5 runs (12 atoms, 200 k-points): from 3 s (1 step) to 15 s (4 steps) on 16 vCPUs, summing to 44 s.", "Our DFT code, PBE single point with band energies, 3 runs (12 atoms, 4×4×4 k-mesh): from 5 s (bands at 44 k-points) to 5 s (bands at 37 k-points) on 4 vCPUs (Intel Xeon), summing to 15 s.", "Together these used 13 vCPU-minutes."]}}